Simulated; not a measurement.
{"formula": "CrZn2Ga", "space_group": "P4/mmm", "property": "orbital make-up of the electronic states", "method": {"name": "r²SCAN, with Löwdin's projections of the states", "program": "our DFT code", "known_error": "In our tests on 61 crystals, our DFT code and VASP agreed within 0.05 eV on a centre and 1 point on a share nine times in ten, but another choice of orbitals often changes a share by 10 to 60% of itself, and typically moves a centre by 0.1 eV, or by 0.3 for an early metal's d and 0.7 for a metal's p."}, "notes": ["Our DFT code projects the states on free atoms' orbitals, made orthogonal by Löwdin's method, and our own script averages over energy, so counts and shares are approximate.", "A shell's centre is the mean energy of the middle 80% of its filled states, over all its element's atoms, and its marks are the means around their 10% and 90% points. Its count includes its share of the bonds, so a formally empty shell has one too.", "In our tests against measurement (in arXiv:1505.05245 and arXiv:2007.11150), r²SCAN put the d states of Zn and Cd 1.6 to 3.2 eV too high.", "Energies are from the Fermi level, and states are counted down to −17 eV. A shell may have gaps between its marks, so its centre is a mean and needn't be a level. Weight in a distant band can pull a mark far out, and the centre too.", "Densities of states are of both spins, and are converged to about 5%, except beside narrow peaks and in dips. Those at the Fermi level are averaged over about 0.1 eV, so beside a steep edge they take in its tail.", "The rest of the states lies in shells that aren't named, such as most elements' outer s, or in no orbital, as between the atoms. Most metals' empty p shells aren't projected on, so their neighbours' counts and shares take in part of that weight.", "The remaining notes are on the crystal's structure and ground state.", "r²SCAN puts the magnetic metals Cr, Fe and Co too low in energy beside many of their compounds, so one that has been made can seem unstable, most of all where that element is among its competing phases.", "r²SCAN can give a metal moments that are too large, or that the real one lacks, and can choose the wrong order."], "caution": "The crystal's structure or ground state is in some doubt; see the notes after the results.", "values": {"filled_shells": {"Cr 3d": {"electrons_per_atom": 5.3, "centre_eV": -2.23, "lower_mark_eV": -4.7, "upper_mark_eV": -0.8}, "Zn 3d": {"electrons_per_atom": 9.9, "centre_eV": -7.9, "lower_mark_eV": -8.3, "upper_mark_eV": -7.4}, "Ga 4s": {"electrons_per_atom": 1.4, "centre_eV": -7.2, "lower_mark_eV": -10.1, "upper_mark_eV": -2.9}, "Ga 4p": {"electrons_per_atom": 3.1, "centre_eV": -3.84, "lower_mark_eV": -8.2, "upper_mark_eV": -0.9}}, "states_at_the_fermi_level_per_eV_per_atom": 0.28, "mean_states_per_eV_per_atom_in_ranges_from_the_fermi_level": {"−1.5 to 0 eV": 0.43, "−0.3 to 0 eV": 0.27, "0 to 0.3 eV": 0.27, "0 to 1.5 eV": 0.42}, "shares_at_the_fermi_level_percent": {"Cr 3d": 47, "Ga 4p": 21, "Zn 3d": 2, "Ga 4s": 1, "the rest": 29}, "states_at_the_fermi_level_per_eV_per_atom_of_its_element": {"Cr 3d": 0.51, "Zn 3d": 0.009, "Ga 4s": 0.013, "Ga 4p": 0.23}}, "structure": {"cell": {"a": 3.828, "c": 3.908}, "sites": [["Cr", "1a", 0, 0, 0], ["Zn", "2e", 0, 0.5, 0.5], ["Ga", "1c", 0.5, 0.5, 0]], "relaxed_in": "r²SCAN", "starting_structure": "a calculated one from the Alexandria database"}, "ground_state": {"method": "r²SCAN", "program": "our DFT code", "energy_above_hull_meV_per_atom": 37, "magnetic_order": "antiferromagnetic"}, "notes_on_the_results": {"notes": ["Within 1.5 eV of the Fermi level the density of states, per eV and atom and averaged over about 0.1 eV, is highest (0.79) at −1.45 eV. Within 1.5 eV of the Fermi level it is lowest (0.25) at +0.25 eV.", "The remaining notes are on the crystal's structure and ground state.", "In its magnetic order, a distortion strains the crystal by up to 0.3%, which is averaged out in the structure that is given."]}, "run_times": {"this_property": ["Our DFT code, r²SCAN single point with density of states (8 atoms, 441 k-points, 2,448-point k-mesh for the density of states, spin-polarised): 29 s on 16 vCPUs (Intel Xeon)."]}}